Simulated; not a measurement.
{"formula": "Zr12PtIn3", "space_group": "P4/mmm", "property": "electric field gradients and quadrupole couplings", "method": {"name": "r²SCAN", "program": "dft", "known_error": "These runs use's own PAW data, which differ from the ground state's."}, "notes": ["The gradients are for atoms at rest. Vzz is the tensor's principal value of largest size. A coupling is the size of eQVzz/h, for the isotope's tabulated quadrupole moment Q (Stone, IAEA, INDC(NDS)-0833, 2021). A site's number counts its element's sites in the structure's order.", "Spin–orbit coupling is left out, which can move the gradients at and beside Pt and In. In our tests it moved some heavy elements' by next to nothing, and Bi's in Bi₂Se₃ by over half.", "We haven't compared a gradient at Pt with measurement, so the known error doesn't cover it."], "structure": {"cell": {"a": 4.428, "c": 17.751}, "sites": [["Zr", "1a", 0, 0, 0], ["Zr", "1b", 0, 0, 0.5], ["Zr", "2g", 0, 0, 0.2447], ["Zr", "4i", 0, 0.5, 0.1181], ["Zr", "4i", 0, 0.5, 0.3737], ["Pt", "1c", 0.5, 0.5, 0], ["In", "1d", 0.5, 0.5, 0.5], ["In", "2h", 0.5, 0.5, 0.2449]], "relaxed_in": "r²SCAN", "starting_structure": "a calculated one from the Alexandria database"}, "values": {"sites": {"Zr1": {"Vzz_1e21_V_per_m2": 5.03, "asymmetry": 0.0, "isotope": "91Zr", "quadrupole_coupling_size_MHz": 21.4, "highest_NQR_line_MHz": 6.42}, "Zr2": {"Vzz_1e21_V_per_m2": -0.61, "asymmetry": 0.0, "isotope": "91Zr", "quadrupole_coupling_size_MHz": 2.62, "highest_NQR_line_MHz": 0.785}, "Zr3": {"Vzz_1e21_V_per_m2": -2.49, "asymmetry": 0.0, "isotope": "91Zr", "quadrupole_coupling_size_MHz": 10.6, "highest_NQR_line_MHz": 3.18}, "Zr4": {"Vzz_1e21_V_per_m2": 2.37, "asymmetry": 0.25, "isotope": "91Zr", "quadrupole_coupling_size_MHz": 10.1, "highest_NQR_line_MHz": 2.98}, "Zr5": {"Vzz_1e21_V_per_m2": 1.12, "asymmetry": 0.79, "isotope": "91Zr", "quadrupole_coupling_size_MHz": 4.75, "highest_NQR_line_MHz": 1.3}, "Pt": {"Vzz_1e21_V_per_m2": -2.33, "asymmetry": 0.0, "Vzz_axis": "along c"}, "In1": {"Vzz_1e21_V_per_m2": -0.34, "asymmetry": 0.0, "isotope": "115In", "quadrupole_coupling_size_MHz": 6.27, "highest_NQR_line_MHz": 1.05}, "In2": {"Vzz_1e21_V_per_m2": -0.82, "asymmetry": 0.0, "isotope": "115In", "quadrupole_coupling_size_MHz": 15.3, "highest_NQR_line_MHz": 2.55}}}, "ground_state": {"method": "r²SCAN", "program": "dft", "energy_above_hull_meV_per_atom": 54, "magnetic_order": "none"}, "notes_on_the_results": {"notes": ["By Löwdin's projections in the DFT code, Pt's d orbitals hold 8.89 electrons, and dxy + dx²−y² − (dxz + dyz)/2 − dz² is −0.01, with z along the axis of Vzz. These counts move charge from anions to cations, so they compare only between sites with like neighbours, and to about 0.03 electron. A positive imbalance makes Vzz more positive, but uneven p orbitals, which aren't counted, often outweigh it.", "The gradient at Pt is what is left of large parts that cancel.", "At Zr1, Zr2, Zr3, Zr4, Zr5, In1 and In2, a coarser mesh of k-points may change the gradient by up to a quarter, or by 0.04 × 10²¹ V/m² where it is small."]}, "run_times": {"this_property": ["r²SCAN single point with electric field gradients (16 atoms, 600 k-points): 1.7 min on 4 vCPUs (Intel Xeon).", "r²SCAN single point with electric field gradients on a coarser k-mesh as a check (16 atoms, 256 k-points): 80 s on 4 vCPUs (Intel Xeon).", "r²SCAN single point (16 atoms, 676 k-points): 27 s on 16 vCPUs (Intel Xeon).", "Together these used 19 vCPU-minutes."]}}